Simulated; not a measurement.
{"formula": "BAs", "space_group": "F-43m", "property": "the optical frequencies, with the atoms that move in each", "method": {"name": "lattice dynamics at Γ, starting from the crystal as relaxed in BLYP", "program": "our DFT code", "run_in": "BLYP", "as_run": ["Our DFT code calculated the vibrations at Γ by perturbation theory in BLYP, for the relaxed crystal."], "in_general": "The harmonic frequencies at the zone centre of the primitive cell are calculated in the ground state's own method and magnetic order, for a metal or an insulator. They leave out the longitudinal shift, anharmonicity and the rest of the zone, so they can't show that a crystal is stable. Against 15 or more crystals' measurements, r²SCAN's and HSE06's highest frequency was typically 2 or 3% off, more if soft. Our DFT code gives the force constants, or VASP the forces on displaced atoms, from which our own scripts take them. The scripts impose the crystal's symmetry and the acoustic sum rule, and find the modes."}, "notes": ["Our DFT code calculated the vibrations at Γ by perturbation theory in BLYP, for the relaxed crystal."], "structure": {"cell": {"a": 4.871}, "sites": [["B", "4a", 0, 0, 0], ["As", "4c", 0.25, 0.25, 0.25]], "relaxed_in": "BLYP", "starting_structure": "a measured one from the Crystallography Open Database"}, "values": {"lowest_optical_vibration_at_Γ_in_cm⁻¹": 653, "highest_vibration_at_Γ_without_the_longitudinal_shift_in_cm⁻¹": 653}, "notes_on_the_results": {"notes": ["Optical vibrations at Γ in cm⁻¹: 653 (×3). Its kinetic energy is 87% B and 13% As. In a polar crystal these are the transverse frequencies.", "Each element's frequency in cm⁻¹, if one of its atoms moved in every primitive cell, all in step, with the other atoms held, as a root mean square over sites and directions: B 611 and As 232. That leaves out the forces between an atom and its own copies, the nearest 3.4 Å away, so an atom that moved alone could be far faster. The root mean square of all the frequencies at Γ, with the three acoustic ones as zero, is 462 cm⁻¹."]}, "run_times": {"this_calculation": ["Our DFT code, BLYP DFPT Γ-point phonons with their ground state (2 atoms, 7×7×7 k-mesh): 14 s on 4 vCPUs (Intel Xeon)."]}}